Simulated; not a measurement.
{"formula": "La2Y3Ni2", "space_group": "C2/m", "property": "magnetic moments under pressure", "method": {"name": "r²SCAN, from cells of slightly less and more volume with the shape and atoms relaxed, at 0 K", "program": "dft", "known_error": "In our tests of r²SCAN on three strongly magnetic metals, the net moment's fall with pressure was within 12% of the measured one in two of them, but three times too small in YFe₂, and in 29 crystals whose d ln m/d ln V was 1 or more, another meta-GGA found no magnetic order in half, and typically differed by a factor of two in the rest."}, "caution": "The crystal's structure or ground state is in some doubt; see the notes after the results.", "values": {"log_moment_slope_with_log_volume": 2.39, "hydrostatic_bulk_modulus_GPa": 40.0}, "structure": {"cell": {"a": 12.526, "b": 3.647, "c": 9.244, "beta": 115.44}, "sites": [["La", "4i", 0.328, 0, 0.1944], ["Y", "2a", 0, 0, 0], ["Y", "4i", 0.1174, 0, 0.4235], ["Ni", "4i", 0.3298, 0, 0.7605]], "relaxed_in": "r²SCAN", "starting_structure": "a calculated one from the Alexandria database"}, "ground_state": {"method": "r²SCAN", "program": "dft", "energy_above_hull_meV_per_atom": 30, "magnetic_order": "ferromagnetic"}, "notes_on_the_results": {"notes": ["With 2% less and more volume (steps of 0.02 in ln V), and the shape and atoms relaxed, in the same magnetic order, the pressure changes by +0.83 and −0.77 GPa, which is a bulk modulus of 40.0 GPa. Each 1% of volume changes a by 0.28%, b by 0.30% and c by 0.31%, and the angles too.", "The integral of the spin density's size, which is 0.25 μB per atom, changes by −5.50% when squeezed and by +4.08% when stretched, so d ln m/d ln V is 2.39. The net moment changes by −0.018 and −0.001 μB per formula unit.", "The remaining notes are on the crystal's structure and ground state.", "DFT often gives a metal weak moments that the real one lacks, so this one's may not be real."]}, "run_times": {"this_property": ["r²SCAN relaxation in a fixed cell, 7 runs (7 atoms, 480 k-points, spin-polarised): from 74 s to 2.4 min (both of those: 4 steps) on 16 vCPUs, summing to 12 min."]}}